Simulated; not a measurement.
{"formula": "MnSiO3", "space_group": "P-1", "property": "a calculation that gave no result", "of": {"calculation": "magnetocrystalline anisotropy", "settings": {"functional": "r2SCAN", "self-consistent": false}}, "method": {"name": "magnetocrystalline anisotropy, for the crystal as relaxed in r²SCAN+U (U = 1.7 eV on Mn)", "program": "dft"}, "notes": ["The remaining notes are on the crystal's structure and ground state.", "In our tests on oxides of divalent Mn or Ni, the gap in r²SCAN with a U was mostly too narrow, by up to 1.8 eV.", "r²SCAN+U can choose the wrong magnetic order, or give one to a crystal that really has none."], "caution": "The crystal's structure or ground state is in some doubt; see the notes after the results.", "structure": {"cell": {"a": 6.73, "b": 7.613, "c": 16.004, "alpha": 91.96, "beta": 96.12, "gamma": 94.8}, "sites": [["Mn", "2i", 0.0429, 0.0678, 0.1047], ["Mn", "2i", 0.0675, 0.5341, 0.606], ["Mn", "2i", 0.1595, 0.6146, 0.8059], ["Mn", "2i", 0.1725, 0.145, 0.3129], ["Mn", "2i", 0.1958, 0.6888, 0.0174], ["Mn", "2i", 0.2631, 0.2395, 0.5081], ["Mn", "2i", 0.3759, 0.8518, 0.2066], ["Si", "2i", 0.1205, 0.2065, 0.7517], ["Si", "2i", 0.2201, 0.8368, 0.4704], ["Si", "2i", 0.2412, 0.2878, 0.9342], ["Si", "2i", 0.3193, 0.9186, 0.663], ["Si", "2i", 0.3234, 0.4541, 0.1899], ["Si", "2i", 0.4227, 0.5413, 0.3807], ["Si", "2i", 0.4924, 0.8201, 0.9119], ["O", "2i", 0.0332, 0.6939, 0.4807], ["O", "2i", 0.0591, 0.1687, 0.9705], ["O", "2i", 0.0692, 0.3985, 0.7234], ["O", "2i", 0.0697, 0.922, 0.2253], ["O", "2i", 0.1379, 0.3059, 0.1933], ["O", "2i", 0.155, 0.7685, 0.6899], ["O", "2i", 0.1681, 0.0188, 0.4286], ["O", "2i", 0.1773, 0.4854, 0.9287], ["O", "2i", 0.2355, 0.1141, 0.6788], ["O", "2i", 0.2497, 0.3871, 0.3947], ["O", "2i", 0.2556, 0.8453, 0.9072], ["O", "2i", 0.2769, 0.6197, 0.1342], ["O", "2i", 0.2837, 0.2207, 0.8386], ["O", "2i", 0.3414, 0.8988, 0.5626], ["O", "2i", 0.3515, 0.0165, 0.1019], ["O", "2i", 0.3547, 0.48, 0.5773], ["O", "2i", 0.3794, 0.738, 0.4178], ["O", "2i", 0.4182, 0.5567, 0.2786], ["O", "2i", 0.448, 0.2651, 0.9958], ["O", "2i", 0.4612, 0.0717, 0.2862], ["O", "2i", 0.4946, 0.6535, 0.8422]], "relaxed_in": "r²SCAN+U (U = 1.7 eV on Mn)", "starting_structure": "a measured one from the Crystallography Open Database"}, "ground_state": {"method": "r²SCAN+U", "program": "dft", "energy_above_hull_meV_per_atom": 0, "magnetic_order": "ferrimagnetic", "kind_of_order_is_decided_in_this_method": false}, "notes_on_the_results": {"notes": ["The anisotropy is not settled, since the spins' response to spin–orbit coupling comes out unstable. An unstable response may be the method's fault, or the calculated collinear order may be no minimum.", "The remaining notes are on the crystal's structure and ground state.", "The magnetic order is undecided, since the lowest states are too close to rank with confidence."]}, "run_times": {"this_calculation": ["r²SCAN single point with force-theorem magnetic anisotropy, stopped by an error, 2 runs (70 atoms, 18 k-points, spin-polarised): 10 to 12 min each on 16 vCPUs (AMD EPYC).", "r²SCAN single point with force-theorem magnetic anisotropy, stopped by an error (70 atoms, 18 k-points, spin-polarised): 8.6 min on 32 vCPUs (AMD EPYC).", "Together these used 10 vCPU-hours."]}}